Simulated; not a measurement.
{"formula": "Li9Fe3O2F14", "space_group": "P-1", "property": "electric field gradients and quadrupole couplings", "method": {"name": "r²SCAN+U (U = 2.5 eV on Fe)", "program": "dft", "known_error": "In our tests on 74 crystals, none a known magnet or with a U, 83 quadrupole couplings lay typically 10% from the measured ones, but small ones can be far off, and in four salts with nearly degenerate d orbitals Fe's Mössbauer splittings were mostly 1.6 to 3 times too large."}, "notes": ["The gradients are for atoms at rest. Vzz is the tensor's principal value of largest size. A coupling is the size of eQVzz/h, for the isotope's tabulated quadrupole moment Q (Stone, IAEA, INDC(NDS)-0833, 2021). A site's number counts its element's sites in the structure's order.", "The gradients are those of the magnetic state, whose order, uneven filling of the orbitals or slight distortion can give a site a gradient or an asymmetry that the structure's symmetry forbids. Where it makes a site's atoms differ, the largest is given. An NQR line leaves out the hyperfine field of that order, which would split it.", "The remaining notes are on the crystal's structure and ground state.", "In our tests on five chlorides and bromides, the gap in r²SCAN with a U was up to 1.5 eV too narrow. We have tested no fluoride, whose gap may be several eV too narrow.", "r²SCAN+U can choose the wrong magnetic order, or give one to a crystal that really has none."], "caution": "Some of these results are doubtful; see the notes after them.", "values": {"sites": {"Li1": {"Vzz_1e21_V_per_m2": -0.184, "asymmetry": 0.42, "Vzz_axis": "towards a neighbouring F", "isotope": "7Li", "quadrupole_coupling_size_MHz": 0.178, "highest_NQR_line_MHz": 0.091}, "Li2": {"Vzz_1e21_V_per_m2": -0.196, "asymmetry": 0.35, "Vzz_axis": "towards a neighbouring F", "isotope": "7Li", "quadrupole_coupling_size_MHz": 0.19, "highest_NQR_line_MHz": 0.097}, "Li3": {"Vzz_1e21_V_per_m2": -0.116, "asymmetry": 0.25, "Vzz_axis": "at 83° to its shortest bond (to F)", "isotope": "7Li", "quadrupole_coupling_size_MHz": 0.112, "highest_NQR_line_MHz": 0.057}, "Li4": {"Vzz_1e21_V_per_m2": -0.127, "asymmetry": 0.84, "Vzz_axis": "towards a neighbouring F", "isotope": "7Li", "quadrupole_coupling_size_MHz": 0.123, "highest_NQR_line_MHz": 0.068}, "Li5": {"Vzz_1e21_V_per_m2": -0.136, "asymmetry": 0.76, "Vzz_axis": "at 37° to its shortest bond (to F)", "isotope": "7Li", "quadrupole_coupling_size_MHz": 0.132, "highest_NQR_line_MHz": 0.072}, "Li6": {"Vzz_1e21_V_per_m2": 0.058, "asymmetry": 0.53, "Vzz_axis": "at 56° to its shortest bond (to F)", "isotope": "7Li", "quadrupole_coupling_size_MHz": 0.056, "highest_NQR_line_MHz": 0.029}, "Fe1": {"Vzz_1e21_V_per_m2": -17.9, "asymmetry": 0.32}, "Fe2": {"Vzz_1e21_V_per_m2": -1.06, "asymmetry": 0.54}, "Fe3": {"Vzz_1e21_V_per_m2": -17.7, "asymmetry": 0.39}, "O": {"Vzz_1e21_V_per_m2": -3.03, "asymmetry": 0.62, "isotope": "17O", "quadrupole_coupling_size_MHz": 1.88, "highest_NQR_line_MHz": 0.529}, "F1": {"Vzz_1e21_V_per_m2": 5.63, "asymmetry": 0.31}, "F2": {"Vzz_1e21_V_per_m2": 4.63, "asymmetry": 0.51}, "F3": {"Vzz_1e21_V_per_m2": 5.56, "asymmetry": 0.25}, "F4": {"Vzz_1e21_V_per_m2": 5.62, "asymmetry": 0.3}, "F5": {"Vzz_1e21_V_per_m2": 1.17, "asymmetry": 0.35}, "F6": {"Vzz_1e21_V_per_m2": 4.67, "asymmetry": 0.52}, "F7": {"Vzz_1e21_V_per_m2": -3.05, "asymmetry": 0.3}}}, "structure": {"cell": {"a": 5.795, "b": 5.873, "c": 10.087, "alpha": 91.02, "beta": 105.95, "gamma": 119.23}, "sites": [["Li", "1a", 0, 0, 0], ["Li", "1d", 0.5, 0, 0], ["Li", "1g", 0, 0.5, 0.5], ["Li", "2i", 0.0289, 0.7679, 0.7589], ["Li", "2i", 0.3607, 0.4063, 0.8062], ["Li", "2i", 0.3786, 0.9213, 0.3077], ["Fe", "1b", 0, 0, 0.5], ["Fe", "1c", 0, 0.5, 0], ["Fe", "1h", 0.5, 0.5, 0.5], ["O", "2i", 0.2455, 0.3495, 0.5999], ["F", "2i", 0.2261, 0.3776, 0.118], ["F", "2i", 0.2321, 0.8691, 0.6221], ["F", "2i", 0.2329, 0.8547, 0.1119], ["F", "2i", 0.2346, 0.6193, 0.881], ["F", "2i", 0.2433, 0.0962, 0.883], ["F", "2i", 0.2413, 0.6016, 0.3767], ["F", "2i", 0.2458, 0.1272, 0.3699]], "relaxed_in": "r²SCAN+U (U = 2.5 eV on Fe)", "starting_structure": "a calculated one from the Materials Project"}, "ground_state": {"method": "r²SCAN+U", "program": "dft", "energy_above_hull_meV_per_atom": 52, "magnetic_order": "antiferromagnetic"}, "notes_on_the_results": {"notes": ["Where the asymmetry is near 1, Vzz's sign and axis say little."]}, "run_times": {"this_property": ["r²SCAN+U single point with electric field gradients (56 atoms, 84 k-points, spin-polarised): 4.1 min on 16 vCPUs (Intel Xeon)."]}}